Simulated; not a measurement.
{"step": "PH3* → PH2* + H*", "face": "Mo₃Si(110)", "about": "Part of a network of reactions for the thermal atomic layer deposition of Mo3Si on itself. The slab was cut from the crystal at rev-vdW-DF2's lattice (a = 4.891 Å), and is 6.7 Å thick, with its lowest 44% of atoms held and Si outermost. In rev-vdW-DF2 it had the lowest surface energy of 15 endings of 5 low-index faces that aren't polar, each in its smallest cell, at chemical potentials midway between those of the film's equilibria with its two neighbouring solids. In rev-vdW-DF2's tests of this slab with Cl, CO and an adatom, a finer k-mesh than the energies' moved an energy of adsorption by up to 0.008 eV (0.5%), a wider cell (where the site was the same) by 0.005 eV (0.3%), and more held layers by 0.05 eV (3.1%), where the percentages are of those energies' mean size.", "method": "Plane-wave PAW DFT in our DFT code. rev-vdW-DF2 made the structures and vibrations, from starts that learned potentials proposed, and r²SCAN+rVV10, optB88-vdW and RPBE are single points on those structures. optB88-vdW is close kin to rev-vdW-DF2, so their agreement shows little, and RPBE has no dispersion, so it binds large fragments too weakly. A star marks what is adsorbed. Each fragment is alone in its cell on a clean face, where a film that grows is crowded and rough. Energies are electronic, with no zero-point energy unless they say so. The slab is Mo48Si24, with its lowest 32 atoms held, in a cell of 1.35 nm² by 22.5 Å, with a dipole correction. Its k-mesh is 2×2 shifted for structures and 3×3 shifted for energies, which are extrapolated from a Gaussian smearing of 0.2 eV. Each energy had a search for lower electronic states. rev-vdW-DF2's also tested for a magnet, and the other methods have spin only where it found one. Wavenumbers are with the slab held still, so by the reduced mass the stretch of a bond to one of its atoms is too low, by up to about half where that atom is much the lighter. Reactants and products are each at their lowest found, and apart, from runs that aren't among those timed here. Free molecules and solids were relaxed in rev-vdW-DF2 too, in cells and meshes of their own, and each method has one cutoff for them and the slab. Atoms count as bonded within 1.22 times the sum of their covalent radii plus 0.1 Å, and hollows of different stacking aren't told apart.", "search": "The learned potential PET-MAD began 18 scans and 40 guesses with the bonds half made, and refined the lowest, which it also tried at 24 other places. Another learned potential climbed from 32 copies of the lowest tops. DFT tried 2 of the lowest paths, and a lower one may exist. Moves between sites and conformers are taken to be faster than the step. One calculator jumped between all these structures, which is the likely cause of any warning on its trajectory's energy.", "known_errors": ["Against 15 barriers of small molecules on Ru, Rh, Ir and NiAl, derived from measurements (three are those of functionals that match molecular beams, one of them RPBE), the mean absolute error was 0.41 eV (46% of the mean size) in rev-vdW-DF2, 0.50 (55%) in r²SCAN+rVV10, 0.35 (39%) in optB88-vdW and 0.16 (18%) in RPBE. On average rev-vdW-DF2 put the 7 from the gas 0.56 eV (77%) too low, the 5 splittings on the surface 0.29 eV (31%) too low and the 3 recombinations 0.28 eV (22%) too high. In rev-vdW-DF2, 29 differences between them of over 0.2 eV (0.87 on average) were 58% off, and 86% had the right sign. So rev-vdW-DF2 missed our pass mark (0.2 eV and 25%, with differences under 50% off and 85% right in sign). RPBE met it. Trends between faces are barely tested. No measured case had a halogen, a precursor or a large ligand, or was on Mo or a silicide.", "A random 162 steps were searched again on PET-MAD alone, about three times as hard and from another seed. In rev-vdW-DF2 its top was over 0.1 eV lower (about 14% of a typical barrier) in 24, and that much higher in 11. Only 10 of the lower ones were converged saddles that lead to the products, and those were at most 0.5 eV lower.", "As a test of the program alone, VASP made r²SCAN+rVV10 single points on the same structures for 1099 steps of smaller fragments without spin. Its barriers differed from our DFT code's by a mean 0.004 eV (0.6% of their mean size), and by at most 0.03."], "outcome": "The top is a saddle that was converged on DFT's forces, with a negative curvature along its mode. DFT relaxations from its two sides gave the structures before and after it. Those could stop at 0.05 eV/Å, so either may be a shelf and no true minimum.", "top_above_the_reactants_eV": {"rev-vdW-DF2": 0.42, "r²SCAN+rVV10": 0.46, "optB88-vdW": 0.51, "RPBE": 0.49, "range": "0.09 eV, 19% of their mean size (0.09 eV without RPBE)"}, "top_above_the_free_molecule_eV": {"rev-vdW-DF2": -0.91, "r²SCAN+rVV10": -0.95, "optB88-vdW": -0.8, "RPBE": -0.32, "range": "0.63 eV, 85% of their mean size (0.15 eV without RPBE)", "signs": "agree"}, "reaction_energy_eV": {"rev-vdW-DF2": 0.16, "r²SCAN+rVV10": 0.19, "optB88-vdW": 0.27, "RPBE": 0.27, "range": "0.11 eV, 49% of their mean size (0.11 eV without RPBE)", "signs": "agree"}, "rates": {"about": "By transition-state theory, at kT/h over the highest in free energy of the top and the two sides, with no tunnelling, diffusion or count of equivalent paths. Where two fragments meet, a constant is per site, and is to be multiplied by both coverages. The adsorbate's atoms vibrate harmonically on a rigid slab, with imaginary modes and those under 50 cm⁻¹ raised to that, which understates the entropy of what is loosely bound.", "°C": [200, 300, 400], "forward": {"rev-vdW-DF2_zero_point_change_to_the_top_eV": -0.1, "rev-vdW-DF2_prefactor_over_the_top_at_300_°C_per_s": "1.6e+12", "log10_rate_constant_per_s": {"rev-vdW-DF2": [8.7, 9.3, 9.8], "r²SCAN+rVV10": [8.3, 9.0, 9.5], "optB88-vdW": [7.8, 8.6, 9.1], "RPBE": [7.9, 8.7, 9.3], "range": [0.9, 0.7, 0.7], "range_without_RPBE": [0.9, 0.7, 0.7]}}, "backward": {"rev-vdW-DF2_zero_point_change_to_the_top_eV": -0.03, "rev-vdW-DF2_prefactor_over_the_top_at_300_°C_per_s": "9.4e+12", "log10_rate_constant_per_s": {"rev-vdW-DF2": [10.5, 11.0, 11.3], "r²SCAN+rVV10": [10.4, 10.9, 11.2], "optB88-vdW": [10.7, 11.1, 11.5], "RPBE": [10.9, 11.3, 11.6], "range": [0.5, 0.4, 0.4], "range_without_RPBE": [0.3, 0.2, 0.3]}}, "from_the_gas": {"about": "Of an ideal gas that is trapped at every collision, and then either leaves or takes this step, on 15 sites a nm².", "collisions_per_site_and_s_at_10_Pa": [14000.0, 13000.0, 12000.0], "log10_chance_per_collision": {"rev-vdW-DF2": [0.0, 0.0, 0.0], "r²SCAN+rVV10": [0.0, 0.0, 0.0], "optB88-vdW": [0.0, 0.0, 0.0], "RPBE": [-0.7, -1.1, -1.4], "range": [0.7, 1.1, 1.4], "range_without_RPBE": [0.0, 0.0, 0.0]}}}, "in_rev-vdW-DF2": {"apart": {"PH3*": "P to 1 Mo", "H*": "H to 3 Mo", "PH2*": "P to 2 Mo and 2 Si"}, "along_the_path": {"before": {"eV_against_the_top_on_the_structures_mesh": -0.02, "parting_P1–H4_Å": 1.65, "bonded": "P to 2 Mo and 2 Si; H to 1 Mo"}, "top": {"eV_against_the_top_on_the_structures_mesh": 0.0, "parting_P1–H4_Å": 1.91, "bonded": "P to 2 Mo and 2 Si; H to 1 Mo"}, "after": {"eV_against_the_top_on_the_structures_mesh": -0.28, "parting_P1–H4_Å": 2.93, "bonded": "P to 2 Mo and 2 Si; H to 1 Mo and 1 Si"}}, "at_the_top": {"bonds_to_the_slab_Å": {"P1–Mo(s)": [2.43, 2.56], "P1–Si(s)": [2.72, 2.73], "H4–Mo(s)": [1.78]}, "own_bonds_Å": {"P1–H2": 1.43, "P1–H3": 1.44}, "bader_charge_e": -0.39, "bader_charges_e": {"P1": 0.74, "H2": -0.45, "H3": -0.45, "H4": -0.23}, "work_function_eV": {"clean": 4.7, "with_it": 4.5}, "d_band_centre_of_the_bonded_atoms_when_clean_eV": -0.28, "largest_move_of_a_slab_atom_Å": 0.21, "wavenumbers_cm-1": "394i 163 210 307 487 577 651 699 1066 1642 2217 2229", "structure_Å": "P1 0.00 0.00 1.56; H2 1.03 0.38 2.48; H3 -1.08 -0.10 2.50; H4 -0.66 1.79 1.37; Mo(s) 0.33 -1.33 -0.45; Mo(s) -0.44 1.61 -0.38; Si(s) -2.12 -0.53 -0.07; Si(s) 2.03 0.83 -0.06"}}, "notes": ["No barrier was sought between the gas and its adsorbed state."], "run_times": ["a search for a fragment's poses with the learned potential PET-MAD (76 atoms): 262 s on 16 vCPUs (AMD EPYC).", "a search for a step's saddles with the learned potential PET-MAD (76 atoms): 1,172 s on 16 vCPUs (AMD EPYC).", "rev-vdW-DF2 search for a saddle and its ends in our DFT code, with the learned potential PET-MAD choosing the steps, 2 runs (76 atoms): 362 to 2,378 s each on 16 vCPUs (AMD EPYC).", "rev-vdW-DF2 relaxation of a slab in our DFT code (72 atoms): 31 s on 16 vCPUs (AMD EPYC).", "rev-vdW-DF2 single point on a slab in our DFT code, with a search for lower electronic states, 3 runs (72 to 76 atoms): 19 to 259 s each on 16 vCPUs (AMD EPYC).", "r²SCAN+rVV10 single point on a slab in our DFT code, with a search for lower electronic states, 2 runs (72 to 76 atoms): 95 to 110 s each on 16 vCPUs (AMD EPYC).", "optB88-vdW single point on a slab in our DFT code, with a search for lower electronic states, 2 runs (72 to 76 atoms): 30 to 87 s each on 16 vCPUs (AMD EPYC, Intel Xeon).", "RPBE single point on a slab in our DFT code, with a search for lower electronic states, 2 runs (72 to 76 atoms): 39 to 53 s each on 16 vCPUs (AMD EPYC).", "searches for saddles and their ends with a learned potential, and not DFT (76 atoms): 18 s on one shared H100.", "rev-vdW-DF2 force constants of an adsorbate by finite differences in our DFT code (76 atoms): 364 s on 16 vCPUs (AMD EPYC)."]}